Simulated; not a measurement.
{"formula": "SrPdAu4", "space_group": "F-43m", "property": "relaxed structure and formation energy", "method": {"name": "r²SCAN", "program": "dft", "known_error": "On alloys and other crystals with few anions or none in our tests, it missed measured formation enthalpies by 0.05 eV per atom and volumes by 1.5% on average. Its competing phases and elements may have used any of our builds. Put on one zero, their energies agreed within 0.13 meV per atom in nine of ten, but about one magnetic run in fifty ended in another state."}, "notes": ["A learned potential took the relaxation's first steps, and DFT finished it. No distortion of lower symmetry was looked for, except any that an order of spins or orbitals brings, so the crystal may be unstable against one.", "The values with spin–orbit coupling rest on a further run, with no atom moved. All the others leave it out.", "The hull is built from a list of measured and predicted phases of these elements, in the same method. Most of those were relaxed by a learned potential and then loosely by DFT, which in a few left the potential's cell as it was.", "In our tests the cohesive energies of 22 transition metals missed by 0.4 eV per atom on average, and a compound carries its elements' errors in proportion.", "The states at the Fermi level are averaged over about 0.1 eV.", "The formation energy is relative to fcc Sr (ferromagnetic in r²SCAN, unlike the real metal; the moments lower that metal by about 8 meV per Sr atom), fcc Pd (ferromagnetic in r²SCAN, unlike the real metal; the moments lower that metal by about 10 meV per Pd atom) and fcc Au."], "structure": {"cell": {"a": 7.837}, "sites": [["Sr", "4a", 0, 0, 0], ["Pd", "4c", 0.25, 0.25, 0.25], ["Au", "16e", 0.6244, 0.6244, 0.6244]], "relaxed_in": "r²SCAN", "before_relaxation": {"source": "a calculated one from the Alexandria database", "space_group": "F-43m", "cell": {"a": 7.915}, "sites": [["Sr", "4a", 0, 0, 0], ["Pd", "4c", 0.25, 0.25, 0.25], ["Au", "16e", 0.6245, 0.6245, 0.6245]]}}, "values": {"formation_energy_eV_per_atom": -0.434, "energy_above_hull_meV_per_atom": 98, "cohesive_energy_eV_per_atom": 3.7, "band_gap_eV": 0.0, "states_at_fermi_level_per_eV_per_atom": 0.22, "unenhanced_sommerfeld_coefficient_mJ_per_K2_per_mol_of_atoms": 0.51, "density_g_per_cm3": 13.55, "volume_Å3_per_atom": 20.05, "magnetic_order": "none", "formation_energy_with_spin_orbit_eV_per_atom": -0.44, "band_gap_with_spin_orbit_eV": 0.0, "states_at_fermi_level_with_spin_orbit_per_eV_per_atom": 0.22, "dimensions_of_bonding": 3, "is_polar": false, "nearest_neighbours_Å": {"Au–Au": 2.76, "Pd–Au": 3.25, "Sr–Au": 3.25}, "neighbours": {"Sr": "12 Au at 3.25 Å and 4 Pd at 3.39 Å", "Pd": "12 Au at 3.25 Å and 4 Sr at 3.39 Å", "Au": "6 Au (3 at 2.76 and 3 at 2.78 Å), 3 Pd at 3.25 Å and 3 Sr at 3.25 Å [icosahedron]"}, "lowest_mixture_of_other_formulas": [{"formula": "SrAu5", "space_group": "P6/mmm", "share_of_atoms": 0.5, "formation_energy_eV_per_atom": -0.482, "structure_is_from": "the Materials Project"}, {"formula": "SrPd2Au3", "space_group": "P6/mmm", "share_of_atoms": 0.5, "formation_energy_eV_per_atom": -0.543, "structure_is_by_analogy": true}], "energy_above_that_mixture_meV_per_atom": 79}, "notes_on_the_results": {"notes": ["The crystal lies 98 meV per atom above another structure of this formula, one built by analogy with a form of EuPdCu₄, in space group P-6m2. That structure has a formation energy of −0.532 eV per atom and 20.7 Å³ per atom, and is listed with 6 atoms in its primitive cell. On its own mesh of k-points, that structure's gap is zero in r²SCAN.", "No lower state came from starting with parallel spins.", "Its electrons could fill whole bands, but these overlap the next by at least 1.68 eV."]}, "run_times": {"relaxation_and_ground_state": ["The learned potential PET-MAD, first guess at the structure, which DFT may not use (6 atoms): 15 s on 4 vCPUs (Intel Xeon).", "r²SCAN single point, 5 runs (6 atoms): from 3 s (7×7×7 k-mesh, light settings) to 8 s (7×7×7 k-mesh, spin-polarised, light settings) on 4 vCPUs, summing to 26 s.", "r²SCAN relaxation (6 atoms, 7×7×7 k-mesh, 4 steps): 10 s on 4 vCPUs (Intel Xeon).", "r²SCAN single point with band energies (6 atoms, 7×7×7 k-mesh, bands at 72 k-points): 15 s on 4 vCPUs (Intel Xeon).", "r²SCAN single point with density of states (6 atoms, 6×6×6 k-mesh, 12×12×12 k-mesh for the density of states): 11 s on 4 vCPUs (Intel Xeon).", "r²SCAN+SOC single point with density of states (6 atoms, 6×6×6 k-mesh, 12×12×12 k-mesh for the density of states): 18 s on 16 vCPUs (Intel Xeon).", "Together these used 9.9 vCPU-minutes."]}}